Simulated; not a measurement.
{"formula": "NaUO2F2", "space_group": "P2_1/c", "property": "electric field gradients and quadrupole couplings", "method": {"name": "r²SCAN+U (U = 1 eV on uranium)", "program": "dft", "known_error": "In our tests on 74 crystals, none a known magnet or with a U, 83 quadrupole couplings lay typically 10% from the measured ones, but small ones can be far off, and in four salts with nearly degenerate d orbitals Fe's Mössbauer splittings were mostly 1.6 to 3 times too large."}, "notes": ["The gradients are for atoms at rest. Vzz is the tensor's principal value of largest size. A coupling is the size of eQVzz/h, for the isotope's tabulated quadrupole moment Q (Stone, IAEA, INDC(NDS)-0833, 2021). A site's number counts its element's sites in the structure's order.", "Spin–orbit coupling is left out, which can move the gradients at and beside U. In our tests it moved some heavy elements' by next to nothing, and Bi's in Bi₂Se₃ by over half.", "The gradients are those of the magnetic state, whose order, uneven filling of the orbitals or slight distortion can give a site a gradient or an asymmetry that the structure's symmetry forbids. Where it makes a site's atoms differ, the largest is given. An NQR line leaves out the hyperfine field of that order, which would split it.", "The remaining notes are on the crystal's structure and ground state.", "The ground state's moments on uranium are the spins alone, without the orbital moments that spin–orbit coupling brings. The real moments on uranium, and their order, may be quite different, or they may vanish.", "In our tests on UO₂, CeO₂ and CeF₃, the gap in r²SCAN+U was about 1 to 3 eV too narrow (against the measured gaps in Chen and Kaltsoyannis, J. Phys. Chem. C 126, 11426, 2022; Lukens et al., Chemical Science, 2023; and Itoh et al., Journal of Luminescence, 2009).", "With spin–orbit coupling a gap in r²SCAN+U is usually too narrow, so it needn't be nearer the real one than the gap without.", "r²SCAN+U can choose the wrong magnetic order, or give one to a crystal that really has none."], "caution": "Some of these results are doubtful; see the notes after them.", "structure": {"cell": {"a": 8.136, "b": 5.701, "c": 7.957, "beta": 100.6}, "sites": [["Na", "4e", 0.1625, 0.2365, 0.3525], ["U", "4e", 0.3334, 0.7405, 0.187], ["O", "4e", 0.3176, 0.6264, 0.9316], ["O", "4e", 0.4371, 0.0771, 0.7972], ["F", "4e", 0.0939, 0.5681, 0.1869], ["F", "4e", 0.1917, 0.0534, 0.0957]], "relaxed_in": "r²SCAN+U (U = 1 eV on uranium)", "starting_structure": "a guess, made by putting other elements into another crystal's structure, and relaxing or resizing it with learned potentials"}, "values": {"sites": {"Na": {"Vzz_1e21_V_per_m2": -0.41, "asymmetry": 0.18, "Vzz_axis": "at 19° to its shortest bond (to F)", "isotope": "23Na", "quadrupole_coupling_size_MHz": 1.03, "highest_NQR_line_MHz": 0.519}, "U": {"Vzz_1e21_V_per_m2": null}, "O1": {"Vzz_1e21_V_per_m2": 2.05, "asymmetry": 0.56, "isotope": "17O", "quadrupole_coupling_size_MHz": 1.27, "highest_NQR_line_MHz": 0.361}, "O2": {"Vzz_1e21_V_per_m2": -1.34, "asymmetry": 0.89, "isotope": "17O", "quadrupole_coupling_size_MHz": 0.828, "highest_NQR_line_MHz": 0.223}, "F1": {"Vzz_1e21_V_per_m2": 3.29, "asymmetry": 0.59}, "F2": {"Vzz_1e21_V_per_m2": 3.33, "asymmetry": 0.35}}}, "ground_state": {"method": "r²SCAN+U", "program": "dft", "energy_above_hull_meV_per_atom": 7, "magnetic_order": "antiferromagnetic"}, "notes_on_the_results": {"notes": ["In 10²¹ V/m², Vzz comes out as +13.3 (asymmetry 0.72) at U. That isn't given as a value, since the f shell may be partly filled, and this calculation can't be relied on for which of its orbitals are filled.", "Where the asymmetry is near 1, Vzz's sign and axis say little.", "The remaining notes are on the crystal's structure and ground state.", "The electrons with a U may settle in several states, and this is the lowest that a search found in this cell."]}, "run_times": {"this_property": ["r²SCAN+U single point with electric field gradients (24 atoms, 120 k-points, spin-polarised): 2.2 min on 16 vCPUs (Intel Xeon)."]}}